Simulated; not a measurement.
{"material": "amorphous TiO₂", "defect": "S in place of O", "method": "These results are calculated by density functional theory, in the hybrid HSE06 unless a key names another functional. The film is modelled by 6 periodic cells, with no surface, which were chosen from 8 for a low energy and a wide gap. First the learned potential PET-MAD-S 1.6 quenched them from the melt at about 50 K/ps, with springs to keep hot anions from pairing. r²SCAN then aged each by keeping whichever of over 100 local disturbances lowered it, and r²SCAN+rVV10 relaxed it to zero stress. Plain r²SCAN then relaxed its atoms once more. Each site is a random O atom of a cell. The film only relaxes about the defect, and isn't melted or annealed with it, so an impurity that was there during growth may be bonded otherwise. Our plane-wave PAW DFT code relaxed each charge at fixed volume and spin, first in r²SCAN (500 eV) from distorted starts and from the neighbouring charges' structures, and then in HSE06 (450 eV) from the best of those, at Γ. Spin–orbit coupling and zero-point motion are left out. Charged cells have Kumagai and Oba's correction, and vertical levels that of Gake et al., both in our own code, with the film's dielectric constants from perturbation theory in r²SCAN, at Γ in one to three of its cells.", "known_error": "In our tests, mostly on vacancies, H and main-group guests in oxides and nitrides, a site's thermodynamic level in HSE06 moved by 0.05 eV in VASP at the same structures (root mean square), by 0.2 in a cell four times as large, and by 0.2 with 60% more starts, which moved a mean of six sites by 0.1. Most hardly moved, and a few by 1 eV or more. Those starts moved HSE06's vertical levels by 0.4 eV, and formation energies in both HSE06 and r²SCAN by 0.2, apart from two sites in Si₃N₄. Where we compared them, HSE06's gaps of such cells lay from about 1.5 eV under measured ones (SiO₂ and AlN) to about 1 over (Nb₂O₅), so whether a level near an edge is in a real film's gap isn't settled.", "check_against_measurements": "In HSE06, eleven vertical levels in amorphous oxides were 0.9 eV from measured absorption, photoemission and detrapping energies (root mean square), which misses our bar of 0.6, though an absorption also has the attraction that these leave out. The error in a change was 1.2 eV, against 2.1 for predicting none. HSE06's thermodynamic levels in two silicate glasses failed against redox potentials in melts: under 80% of pairs were in order, and changes were worse than predicting none. A melt compensates each charge and these cells don't, and the errors follow the defect's charge, by about 1 eV for each unit.", "definitions": "A level is the Fermi level at which two relaxed charges are equal in energy, whatever barrier lies between them. A vertical level keeps the atoms of its first charge, and has no attraction between electron and hole. Each method's edges are its own highest filled and lowest empty levels of the same cell with nothing added. They can be tail states, and they and the film's own traps can lie on the miscoordinated atoms that a fast quench leaves. U is the level at which a charge gains an electron less that at which it loses one. It is given only at sites where every carrier is on or beside the defect, so its mean needn't be the difference of the mean levels. A carrier counts as spread if under about half of it lies in a sphere of 15 atoms' volume. So small a cell can't hold a shallow, hydrogen-like state. A state with no unpaired electron is spin-restricted. Each method has its own state of each charge, which is the lowest that it found, except that one with a spread carrier has to be 0.7 eV lower to count, and one with a carrier trapped elsewhere 0.5 eV. Charges that weren't tried can be lower, as the film itself can trap further carriers. A bond is any contact within 0.45 Å of the covalent radii's sum that no third atom bridges at over 80°. Formation energies have the Fermi level at the method's own valence edge, and exchange atoms with orthorhombic S₈ and O₂ molecules. They leave out what the glass itself gained, where undoing the defect shows a gain. An atom's spin or share is that in its Voronoi cell.", "charges_tried": ["+2", "+1", "0", "−1"], "site": "2 of 6", "place_angstrom": [1.58, -0.3, 0.36], "bonds_of_the_O_that_was_there_in_r2scan": "Ti at 1.75, Ti at 1.84 Å", "the_host_cells_atoms_by_number_of_bonds_in_r2scan": {"O": {"2": 16, "3": 46, "4": 10}, "Ti": {"5": 8, "6": 26, "7": 2}}, "structure_before_relaxing_made_from_the_r2scan_host": {"lattice_angstrom": [[10.793, -0.065, -0.27], [-0.067, 10.968, -0.284], [-0.276, -0.288, 10.715]], "positions_angstrom": {"O1": [7.68, 6.9, 1.8], "O2": [7.91, 8.21, 5.47], "O3": [10.62, 1.47, -0.19], "O4": [2.48, 8.18, 9.56], "O5": [7.06, 0.1, 5.81], "O6": [9.34, 9.24, 10.44], "O7": [0.48, 2.34, 2.52], "O8": [8.64, 2.74, 4.87], "O9": [9.69, 10.28, 5.7], "O10": [10.11, 0.92, 4.14], "O11": [2.57, 9.88, 7.36], "O12": [8.84, 8.46, 7.78], "O13": [8.07, 4.98, 10.7], "O14": [4.33, 8.24, 6.93], "O15": [4.32, 9.82, 9.29], "O16": [4.97, 2.05, 4.67], "O17": [9.86, 8.01, 3.84], "O18": [8.25, 10.81, 8.24], "O19": [2.88, 0.3, 4.16], "O20": [3.62, 3.24, 7.32], "O21": [2.43, 6.11, 8.13], "O22": [8.29, 9.58, 2.93], "O23": [10.29, 6.23, 5.7], "O24": [3.7, 8.66, 4.06], "O25": [3.19, 6.56, 1.28], "O26": [7.42, 1.4, 3.32], "O27": [0.3, 3.58, 5.52], "O28": [8.16, 3.48, 1.76], "O29": [2.38, 2.29, 10.95], "O30": [8.43, 4.74, 6.47], "O31": [6.6, 2.62, 6.76], "O32": [1.12, 6.57, 0.01], "O33": [5.7, 4.17, 8.3], "O34": [7.05, 7.51, 9.61], "O35": [1.03, 5.68, 3.93], "O36": [1.36, 1.11, 6.26], "O37": [6.39, 9.19, 7.71], "O38": [5.96, 7.65, 3.84], "O39": [5.81, 10.2, 2.46], "O40": [5.01, 2.38, 9.98], "O41": [9.69, 2.17, 7.36], "O42": [9.18, 0.67, 1.75], "O43": [7.97, 2.4, 9.58], "O44": [7.0, 10.34, -0.1], "O45": [4.77, 6.48, 9.31], "O46": [5.75, 0.61, 8.55], "O47": [2.72, 3.16, 4.46], "O48": [0.59, 8.34, 7.14], "O49": [8.39, 5.83, 3.86], "O50": [1.73, 4.38, 1.92], "O51": [5.93, 4.85, 0.42], "O52": [4.22, 0.58, 0.74], "O53": [0.42, 10.17, 2.49], "O54": [2.4, 7.18, 5.72], "O55": [0.13, 0.1, 8.54], "O56": [4.55, 3.57, 2.22], "O57": [5.46, 7.79, 1.02], "O58": [10.3, 5.99, 1.4], "O59": [1.02, 9.45, 4.84], "O60": [9.71, 6.04, 8.53], "O61": [3.93, 5.65, 4.1], "O62": [3.25, 9.34, 1.69], "O63": [4.84, 5.87, 6.65], "O64": [3.21, 4.57, 9.9], "O65": [4.19, 0.79, 6.79], "O66": [9.92, 4.03, 3.16], "O67": [1.45, 7.81, 3.03], "O68": [10.62, 3.69, 10.07], "O69": [6.11, 4.32, 4.86], "O70": [7.11, 6.44, 7.26], "O71": [6.73, 1.64, 0.95], "Ti72": [6.8, 1.71, 5.08], "Ti73": [9.37, 1.26, 8.88], "Ti74": [3.12, 1.49, 5.43], "Ti75": [2.88, 6.72, -0.52], "Ti76": [1.0, 2.9, 0.78], "Ti77": [0.69, 7.38, 4.84], "Ti78": [9.46, 4.66, 4.98], "Ti79": [4.55, 10.14, 7.52], "Ti80": [5.34, 11.38, 10.14], "Ti81": [0.75, 10.3, 6.89], "Ti82": [3.88, 4.9, 8.06], "Ti83": [4.17, 7.09, 5.09], "Ti84": [10.0, 9.93, 3.7], "Ti85": [7.85, 7.73, 3.62], "Ti86": [5.73, 7.37, 8.01], "Ti87": [4.15, 3.65, 0.41], "Ti88": [9.19, 2.19, 3.0], "Ti89": [4.51, 3.84, 3.96], "Ti90": [1.5, 6.31, 1.97], "Ti91": [8.02, 9.75, 6.44], "Ti92": [6.54, 4.63, 6.6], "Ti93": [3.15, 10.07, -0.01], "Ti94": [9.02, 6.75, 7.08], "Ti95": [10.62, 10.78, 0.53], "Ti96": [1.13, 3.84, 3.64], "Ti97": [7.22, 3.37, 0.14], "Ti98": [9.9, 5.3, 10.18], "Ti99": [4.94, 8.68, 2.54], "Ti100": [7.38, 0.04, 2.01], "Ti101": [5.18, 2.3, 7.91], "Ti102": [2.29, 7.95, 7.55], "Ti103": [6.54, 6.63, 0.21], "Ti104": [10.45, 1.89, 5.76], "Ti105": [2.18, 9.62, 3.31], "Ti106": [7.88, 9.18, 9.34], "Ti107": [8.73, 5.3, 2.02], "S108": [1.58, -0.3, 0.36]}}, "gap_in_hse06_ev": 4.27, "gap_in_r2scan_ev": 3.01, "levels": [{"charges": "+2/+1", "above_valence_edge_in_hse06_ev": 3.35, "below_conduction_edge_in_hse06_ev": 0.93, "above_valence_edge_in_r2scan_ev": 2.71, "notes_on_hse06": ["Here the spin changes on the atoms beside the S, and hardly on the S itself."]}, {"charges": "+1/0", "above_valence_edge_in_hse06_ev": 2.49, "below_conduction_edge_in_hse06_ev": 1.79, "above_valence_edge_in_r2scan_ev": 1.55, "notes_on_hse06": ["Here the spin changes on the atoms beside the S, and hardly on the S itself."]}, {"charges": "0/−1", "above_valence_edge_in_hse06_ev": 3.79, "below_conduction_edge_in_hse06_ev": 0.48, "above_valence_edge_in_r2scan_ev": 2.92, "notes_on_hse06": ["Here the spin changes on the atoms beside the S, and hardly on the S itself."]}, {"charges": "+2/0", "above_valence_edge_in_hse06_ev": 2.92, "below_conduction_edge_in_hse06_ev": 1.36, "above_valence_edge_in_r2scan_ev": 2.13}], "vertical_levels": [{"from_charge": "+1", "to_charge": "+2", "above_valence_edge_in_hse06_ev": 2.4, "below_conduction_edge_in_hse06_ev": 1.88}, {"from_charge": "0", "to_charge": "+1", "above_valence_edge_in_hse06_ev": 0.63, "below_conduction_edge_in_hse06_ev": 3.65}, {"from_charge": "−1", "to_charge": "0", "above_valence_edge_in_hse06_ev": 2.97, "below_conduction_edge_in_hse06_ev": 1.31}], "u_by_charge_in_hse06_ev": {"+1": -0.86, "0": 1.3}, "states_in_hse06": [{"charge": "+2", "unpaired_electrons": 0, "carriers": "on or beside the defect", "lowest_of_the_charges_tried_at_fermi_levels": "below 2.92 eV", "formation_energy_in_r2scan_ev": -0.31, "correction_included_in_hse06_ev": 0.32, "bonds_of_the_added_S": "O at 1.61, Ti at 2.37, Ti at 2.66 Å", "new_bonds_between_anions": ["O55–S108 at 1.61 Å"], "unpaired_electrons_tried_in_either_method": [0, 2], "starts": {"HSE06": 1, "r²SCAN": 19}, "largest_force_ev_per_angstrom": 0.042, "relaxed_positions_of_atoms_that_moved_over_0.15_angstrom": {"O3": [10.4, 1.54, -0.25], "O4": [2.4, 8.04, 9.45], "O5": [7.26, 0.21, 5.85], "O9": [9.83, 10.29, 5.79], "O14": [4.37, 8.08, 6.91], "O15": [4.6, 9.48, 9.3], "O19": [2.82, 0.31, 3.84], "O20": [3.83, 3.06, 7.51], "O25": [3.04, 6.51, 1.18], "O29": [2.28, 2.35, 11.09], "O32": [0.97, 6.52, -0.05], "O33": [5.78, 4.33, 8.35], "O36": [1.43, 0.98, 6.27], "O37": [6.42, 9.3, 7.54], "O40": [4.99, 2.42, 10.13], "O41": [9.86, 1.99, 7.45], "O43": [7.57, 2.49, 9.46], "O46": [5.34, 0.64, 8.49], "O48": [0.7, 8.21, 6.86], "O50": [1.58, 4.4, 1.92], "O52": [4.17, 0.44, 0.56], "O54": [2.48, 7.12, 5.6], "O55": [0.52, -0.51, 8.82], "O60": [9.48, 6.04, 8.52], "O61": [4.0, 5.66, 3.92], "O63": [4.67, 5.58, 6.44], "O65": [4.25, 0.12, 6.19], "O68": [10.41, 3.69, 10.05], "O70": [6.93, 6.53, 7.19], "Ti73": [9.06, 1.52, 8.98], "Ti74": [3.24, 1.29, 5.19], "Ti75": [2.7, 6.57, -0.6], "Ti79": [4.55, 10.06, 7.3], "Ti81": [0.86, 10.13, 6.75], "Ti83": [4.24, 7.0, 4.99], "Ti86": [5.8, 7.54, 8.18], "Ti93": [3.44, 9.74, -0.25], "Ti95": [10.51, 10.91, 0.61], "Ti97": [7.06, 3.43, 0.28], "Ti98": [9.75, 5.31, 10.15], "Ti101": [5.39, 2.5, 8.14], "Ti102": [2.42, 7.8, 7.42], "Ti104": [10.57, 1.78, 5.8], "Ti105": [2.22, 9.52, 3.16], "Ti106": [8.01, 9.25, 9.39], "S108": [1.73, 0.18, -0.64]}}, {"charge": "+1", "unpaired_electrons": 1, "carriers": "on or beside the defect", "formation_energy_in_r2scan_ev": 2.4, "correction_included_in_hse06_ev": 0.13, "bonds_of_the_added_S": "O at 1.61, Ti at 2.38, Ti at 2.63 Å", "new_bonds_between_anions": ["O55–S108 at 1.62 Å"], "atoms_with_most_spin": [{"atom": "Ti95", "spin": 0.78, "from_the_added_atom_angstrom": 2.6, "bonds": "O at 1.92, O at 1.93, O at 1.97, O at 2.00, O at 2.25, S at 2.63 Å"}], "other_minima": [{"uncorrected_energy_over_this_in_hse06_ev": 0.56, "unpaired_electrons": 1}], "unpaired_electrons_tried_in_either_method": [1], "starts": {"HSE06": 2, "r²SCAN": 18}, "largest_force_ev_per_angstrom": 0.03, "relaxed_positions_of_atoms_that_moved_over_0.15_angstrom": {"O3": [10.32, 1.63, -0.33], "O4": [2.41, 8.07, 9.46], "O5": [7.29, 0.24, 5.86], "O6": [9.5, 9.37, 10.51], "O7": [0.4, 2.18, 2.33], "O9": [9.84, 10.29, 5.77], "O14": [4.33, 8.07, 6.93], "O15": [4.62, 9.48, 9.29], "O19": [2.83, 0.3, 3.83], "O20": [3.82, 3.07, 7.52], "O25": [3.09, 6.44, 1.19], "O29": [2.36, 2.38, 11.08], "O30": [8.33, 4.88, 6.4], "O33": [5.76, 4.37, 8.35], "O36": [1.43, 0.98, 6.26], "O37": [6.35, 9.31, 7.37], "O40": [5.0, 2.45, 10.13], "O41": [9.84, 2.0, 7.42], "O43": [7.52, 2.51, 9.41], "O46": [5.33, 0.65, 8.47], "O48": [0.69, 8.2, 6.87], "O50": [1.54, 4.36, 1.91], "O52": [4.2, 0.45, 0.55], "O54": [2.47, 7.11, 5.61], "O55": [0.51, -0.49, 8.81], "O60": [9.5, 6.07, 8.51], "O61": [3.99, 5.68, 3.92], "O63": [4.65, 5.56, 6.42], "O65": [4.24, 0.12, 6.17], "O70": [6.9, 6.55, 7.23], "Ti73": [9.0, 1.52, 8.92], "Ti74": [3.23, 1.29, 5.17], "Ti75": [2.75, 6.6, -0.6], "Ti79": [4.53, 10.06, 7.27], "Ti81": [0.84, 10.13, 6.75], "Ti86": [5.81, 7.6, 8.24], "Ti93": [3.43, 9.79, -0.25], "Ti94": [8.86, 6.77, 7.02], "Ti95": [10.68, 11.16, 0.71], "Ti97": [7.07, 3.46, 0.26], "Ti101": [5.39, 2.52, 8.16], "Ti102": [2.42, 7.8, 7.43], "Ti104": [10.57, 1.78, 5.78], "Ti105": [2.2, 9.52, 3.15], "Ti106": [8.15, 9.27, 9.49], "S108": [1.73, 0.24, -0.67]}}, {"charge": "0", "unpaired_electrons": 0, "lowest_of_the_charges_tried_at_fermi_levels": "above 2.92 eV and below 3.79 eV", "formation_energy_in_r2scan_ev": 3.95, "bonds_of_the_added_S": "Ti at 2.25, Ti at 2.33, Ti at 2.58 Å", "unpaired_electrons_tried_in_either_method": [0, 2], "starts": {"HSE06": 1, "r²SCAN": 15}, "largest_force_ev_per_angstrom": 0.028, "relaxed_positions_of_atoms_that_moved_over_0.15_angstrom": {"O3": [10.27, 1.51, -0.25], "O5": [7.2, 0.21, 5.88], "O7": [0.57, 2.19, 2.42], "O8": [8.36, 2.94, 4.76], "O9": [9.7, 10.12, 5.64], "O10": [10.03, 1.04, 4.32], "O11": [2.53, 9.94, 7.51], "O13": [8.21, 4.75, 10.69], "O14": [4.2, 8.22, 7.01], "O15": [4.45, 9.77, 9.35], "O19": [2.89, 0.26, 3.77], "O20": [3.85, 3.23, 7.55], "O29": [2.57, 2.44, 11.06], "O31": [6.58, 2.8, 6.74], "O33": [5.84, 4.42, 8.4], "O36": [1.57, 1.03, 6.08], "O38": [6.05, 7.6, 3.67], "O40": [5.14, 2.49, 10.15], "O41": [9.41, 2.34, 7.23], "O42": [9.13, 0.67, 1.91], "O43": [7.67, 2.39, 9.38], "O46": [5.4, 0.74, 8.46], "O48": [0.57, 8.5, 7.4], "O52": [4.4, 0.56, 0.81], "O54": [2.2, 7.22, 5.83], "O55": [0.09, 0.59, 8.01], "O56": [4.63, 3.71, 2.33], "O61": [3.76, 5.67, 4.23], "O65": [4.23, 0.13, 6.21], "O68": [10.77, 3.57, 10.02], "O69": [6.02, 4.5, 4.89], "Ti73": [9.19, 1.39, 8.76], "Ti74": [3.24, 1.26, 5.15], "Ti76": [1.08, 2.65, 0.69], "Ti77": [0.65, 7.26, 4.7], "Ti82": [3.94, 5.01, 8.16], "Ti83": [3.91, 7.1, 5.23], "Ti87": [4.25, 3.79, 0.53], "Ti88": [9.02, 2.2, 3.13], "Ti93": [3.44, 10.03, 0.01], "Ti95": [10.43, 10.87, 0.62], "Ti96": [1.11, 3.65, 3.57], "Ti98": [10.0, 5.14, 10.16], "Ti101": [5.43, 2.6, 8.15], "Ti102": [2.23, 8.01, 7.74], "Ti104": [10.62, 1.77, 5.99], "S108": [1.64, 0.26, -0.1]}}, {"charge": "−1", "unpaired_electrons": 1, "carriers": "on or beside the defect", "lowest_of_the_charges_tried_at_fermi_levels": "above 3.79 eV", "formation_energy_in_r2scan_ev": 6.88, "correction_included_in_hse06_ev": -0.09, "bonds_of_the_added_S": "Ti at 2.24, Ti at 2.35, Ti at 2.54 Å", "atoms_with_most_spin": [{"atom": "Ti95", "spin": 0.8, "from_the_added_atom_angstrom": 2.4, "bonds": "O at 1.85, O at 1.97, O at 2.01, O at 2.06, S at 2.35, O at 2.66 Å"}], "other_minima": [{"uncorrected_energy_over_this_in_hse06_ev": -0.08, "unpaired_electrons": 1, "carriers": "some trapped elsewhere in the film"}, {"uncorrected_energy_over_this_in_hse06_ev": 0.37, "unpaired_electrons": 1}], "unpaired_electrons_tried_in_either_method": [1], "starts": {"HSE06": 3, "r²SCAN": 17}, "largest_force_ev_per_angstrom": 0.035, "relaxed_positions_of_atoms_that_moved_over_0.15_angstrom": {"O1": [7.79, 6.85, 1.63], "O2": [7.83, 8.24, 5.33], "O3": [10.27, 1.6, -0.32], "O5": [7.22, 0.23, 5.88], "O7": [0.65, 2.16, 2.36], "O8": [8.35, 2.95, 4.76], "O9": [9.68, 10.08, 5.62], "O10": [10.04, 1.06, 4.36], "O11": [2.52, 9.93, 7.49], "O13": [8.3, 4.64, 10.67], "O14": [4.16, 8.2, 7.04], "O15": [4.46, 9.77, 9.35], "O19": [2.91, 0.26, 3.8], "O20": [3.88, 3.22, 7.58], "O25": [3.24, 6.42, 1.35], "O26": [7.25, 1.35, 3.36], "O28": [8.03, 3.49, 1.88], "O29": [2.63, 2.43, 11.1], "O31": [6.59, 2.81, 6.74], "O33": [5.86, 4.44, 8.4], "O36": [1.58, 1.06, 6.1], "O37": [6.28, 9.23, 7.51], "O38": [6.08, 7.58, 3.6], "O40": [5.15, 2.49, 10.17], "O41": [9.45, 2.4, 7.25], "O42": [9.13, 0.67, 1.98], "O43": [7.6, 2.37, 9.31], "O46": [5.39, 0.74, 8.46], "O48": [0.55, 8.51, 7.44], "O49": [8.51, 5.82, 3.76], "O51": [6.07, 4.94, 0.46], "O52": [4.45, 0.56, 0.83], "O54": [2.16, 7.21, 5.85], "O55": [0.05, 0.58, 7.97], "O56": [4.66, 3.74, 2.34], "O58": [10.37, 5.86, 1.35], "O61": [3.73, 5.67, 4.25], "O65": [4.24, 0.13, 6.22], "O66": [9.96, 3.87, 3.14], "O68": [10.89, 3.62, 9.98], "O69": [6.01, 4.52, 4.89], "O71": [6.89, 1.59, 0.89], "Ti73": [9.18, 1.39, 8.74], "Ti74": [3.24, 1.27, 5.17], "Ti76": [1.13, 2.63, 0.64], "Ti77": [0.63, 7.25, 4.69], "Ti82": [3.95, 5.0, 8.17], "Ti83": [3.86, 7.1, 5.26], "Ti87": [4.28, 3.81, 0.55], "Ti88": [8.97, 2.18, 3.12], "Ti93": [3.44, 10.06, 0.02], "Ti95": [10.49, 10.89, 0.57], "Ti96": [1.11, 3.62, 3.53], "Ti98": [10.06, 5.14, 10.15], "Ti101": [5.49, 2.6, 8.18], "Ti102": [2.22, 8.01, 7.77], "Ti104": [10.64, 1.8, 6.0], "S108": [1.69, 0.3, -0.19]}}]}